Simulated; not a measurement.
{"formula": "Sc4PdAu3", "space_group": "Pmmm", "property": "plasma frequency and Fermi velocity", "method": {"name": "r²SCAN", "program": "The DFT code and BoltzTraP2 26.3.1", "known_error": "In our tests on 28 metals, its plasma frequencies missed the measured ones by 13% in the median and were mostly too high, most of all in the magnets Fe and FeSn, at 1.7 and 2.6 times the measured."}, "notes": ["BoltzTraP2 interpolated the bands from 1540 irreducible k-points. The sums over the Fermi surface are at 300 K, without spin–orbit coupling. The plasma frequency is Drude's, unscreened. All electrons are taken to have one mean free path λ, which isn't calculated. Correlations that make electrons heavier are left out."], "structure": {"cell": {"a": 3.369, "b": 4.755, "c": 9.491}, "sites": [["Sc", "1a", 0, 0, 0], ["Sc", "1c", 0, 0, 0.5], ["Sc", "2r", 0, 0.5, 0.2446], ["Pd", "1f", 0.5, 0.5, 0], ["Au", "1h", 0.5, 0.5, 0.5], ["Au", "2s", 0.5, 0, 0.247]], "relaxed_in": "r²SCAN", "starting_structure": "a calculated one from the Alexandria database"}, "values": {"plasma_frequency_eV": 5.42, "rms_fermi_velocity_1e5_m_per_s": 5.97, "resistivity_times_mean_free_path_1e-16_ohm_m2": 10.6, "lowest_plasma_frequency_eV": 5.18, "highest_plasma_frequency_eV": 5.66, "resistivity_times_mean_free_path_along_best_axis_1e-16_ohm_m2": 9.4, "resistivity_times_mean_free_path_along_worst_axis_1e-16_ohm_m2": 11.7}, "ground_state": {"method": "r²SCAN", "program": "dft", "energy_above_hull_meV_per_atom": 7, "magnetic_order": "none"}, "notes_on_the_results": {"notes": ["The plasma frequency is 5.66 eV along a, 5.41 along c and 5.18 along b, with a root mean square of 5.42. On their own k-mesh, these sums have 0.60 states per eV and atom at the Fermi level.", "The resistivity times λ is 9.40 × 10⁻¹⁶ Ω m² along a, 10.9 along c and 11.7 along b, with a harmonic mean of 10.6."]}, "run_times": {"this_property": ["r²SCAN single point with band energies (8 atoms, 288 k-points, bands at 100 k-points): 26 s on 4 vCPUs (AMD EPYC).", "r²SCAN single point with band energies, 7 runs (8 atoms, 288 k-points): from 8 s (bands at 231 k-points) to 15 s (bands at 770 k-points) on 16 vCPUs (AMD EPYC), summing to 86 s.", "BoltzTraP2, band interpolation and Boltzmann transport, 4 runs (8 atoms, 8 bands): from 8 s (100 irreducible k-points) to 19 s (1,540 irreducible k-points) on 4 vCPUs (AMD EPYC), summing to 44 s.", "Together these used 28 vCPU-minutes."]}}